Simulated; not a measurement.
{"formula": "La2W2C3", "space_group": "P2_1/c", "property": "relaxed structure and formation energy", "method": {"name": "r²SCAN", "program": "our DFT code", "known_error": "On alloys and other crystals with few anions or none in our tests, it missed measured formation enthalpies by 0.05 eV per atom and volumes by 1.5% on average. Its competing phases and elements may have used any of our builds. Put on one zero, their energies agreed within 0.13 meV per atom in nine of ten, but about one magnetic run in fifty ended in another state."}, "notes": ["A learned potential took the relaxation's first steps, and DFT finished it. No distortion of lower symmetry was looked for, except any that an order of spins or orbitals brings, so the crystal may be unstable against one.", "The values with spin–orbit coupling rest on a further run, with no atom moved. All the others leave it out. In our tests on six compounds, our DFT code and VASP differed by 0.01 eV per atom on average in the coupling's effect on the formation energy.", "The hull is built from a list of measured and predicted phases of these elements, in the same method. Most of those were relaxed by a learned potential and then loosely by DFT, which in a few left the potential's cell as it was.", "In our tests the cohesive energies of 22 transition metals missed by 0.4 eV per atom on average, and a compound carries its elements' errors in proportion.", "The states at the Fermi level are averaged over about 0.1 eV.", "A label such as La1 counts that element's sites, in the structure's order.", "The formation energy is relative to double hcp La, bcc W and graphite."], "structure": {"cell": {"a": 5.991, "b": 6.784, "c": 12.257, "beta": 112.89}, "sites": [["La", "4e", 0.1547, 0.2065, 0.0934], ["La", "4e", 0.233, 0.5009, 0.8675], ["W", "4e", 0.3161, 0.7403, 0.1677], ["W", "4e", 0.3324, 0.0122, 0.879], ["C", "4e", 0.0196, 0.1408, 0.851], ["C", "4e", 0.3704, 0.6879, 0.5149], ["C", "4e", 0.4708, 0.0238, 0.7428]], "relaxed_in": "r²SCAN", "before_relaxation": {"source": "a guess, made by putting other elements into another crystal's structure, and relaxing or resizing it with learned potentials", "space_group": "P2_1/c", "cell": {"a": 5.978, "b": 6.751, "c": 12.224, "beta": 112.97}, "sites": [["La", "4e", 0.1553, 0.2005, 0.0934], ["La", "4e", 0.2387, 0.5018, 0.8717], ["W", "4e", 0.3155, 0.7365, 0.1698], ["W", "4e", 0.3306, 0.0141, 0.8768], ["C", "4e", 0.0195, 0.1457, 0.8506], ["C", "4e", 0.3583, 0.6772, 0.5155], ["C", "4e", 0.4731, 0.0278, 0.7405]]}}, "values": {"formation_energy_eV_per_atom": -0.262, "energy_above_hull_meV_per_atom": 0, "cohesive_energy_eV_per_atom": 6.93, "band_gap_eV": 0.0, "states_at_fermi_level_per_eV_per_atom": 0.4, "unenhanced_sommerfeld_coefficient_mJ_per_K2_per_mol_of_atoms": 0.93, "density_g_per_cm3": 9.86, "volume_Å3_per_atom": 16.39, "magnetic_order": "none", "formation_energy_with_spin_orbit_eV_per_atom": -0.251, "band_gap_with_spin_orbit_eV": 0.0, "states_at_fermi_level_with_spin_orbit_per_eV_per_atom": 0.42, "dimensions_of_bonding": 3, "is_polar": false, "nearest_neighbours_Å": {"W–C": 1.97, "La–C": 2.62}, "neighbours": {"La1": "7 C (5 at 2.75 to 2.90 and 2 at 3.27 to 3.58 Å), 4 La at 3.23 to 3.64 Å and 8 W at 3.31 to 3.77 Å [1 more C at 3.70 Å]", "La2": "5 C (4 at 2.62 to 2.73 and 1 at 3.09 Å), 6 W at 3.21 to 3.56 Å and 4 La at 3.23 to 3.59 Å", "W1": "4 C at 2.06 to 2.10 Å, 2 W at 2.92 and 3.08 Å and 8 La at 3.21 to 3.87 Å", "W2": "4 C at 1.97 to 2.13 Å, 3 W (1 at 2.87, 1 at 2.92 and 1 at 3.08 Å) and 7 La at 3.31 to 3.76 Å", "C1": "2 W at 1.97 and 2.10 Å (175° apart) and 4 La at 2.69 to 2.79 Å", "C2": "3 W (1 at 2.08, 1 at 2.09 and 1 at 2.12 Å) and 4 La at 2.69 to 3.27 Å", "C3": "3 W (1 at 2.06, 1 at 2.07 and 1 at 2.13 Å) and 3 La (1 at 2.62, 1 at 2.75 and 1 at 2.83 Å)"}, "lowest_mixture_of_other_formulas": [{"formula": "La2WC2", "space_group": "P4_2/mnm", "share_of_atoms": 0.714, "formation_energy_eV_per_atom": -0.273, "structure_is_by_analogy": true}, {"formula": "WC", "space_group": "P-6m2", "share_of_atoms": 0.286, "formation_energy_eV_per_atom": -0.177, "structure_is_from": "the Materials Project"}], "energy_above_that_mixture_meV_per_atom": -17}, "notes_on_the_results": {"notes": ["Through its 7 C, La1 shares faces with 1 La and 3 W, edges with 4 La and 3 W, and corners with 10 La and 4 W. Through its 5 C, La2 shares edges with 4 La and 3 W, and corners with 8 La (La–C–La 70 to 163°) and 7 W. Through its 4 C, W1 shares a face with 1 La, edges with 4 La and 1 W, and corners with 4 La and 5 W (W–C–W 94 to 175°). Through its 4 C, W2 shares faces with 2 La, edges with 2 La and 2 W, and corners with 7 La and 3 W (W–C–W 94 to 175°).", "Another structure of this formula, one from OQMD in space group C2/m, lies 24 meV per atom above the crystal.", "No lower state came from starting with parallel or opposed spins."]}, "run_times": {"relaxation_and_ground_state": ["The learned potential PET-MAD, first guess at the structure, which DFT may not use (28 atoms): 10 s on 4 vCPUs (AMD EPYC).", "Our DFT code, r²SCAN single point, 14 runs: from 11 s (28 atoms, 24 k-points, spin-polarised) to 61 s (56 atoms, 48 k-points, spin-polarised, light settings) on 16 vCPUs, summing to 6.4 min.", "Our DFT code, r²SCAN relaxation (28 atoms, 90 k-points, 8 steps): 30 s on 16 vCPUs (AMD EPYC).", "Our DFT code, r²SCAN single point with band energies (28 atoms, 108 k-points, bands at 164 k-points): 53 s on 16 vCPUs (AMD EPYC).", "Our DFT code, r²SCAN single point with density of states (28 atoms, 60 k-points, 480-point k-mesh for the density of states): 37 s on 16 vCPUs (AMD EPYC).", "Our DFT code, r²SCAN+SOC single point with density of states (28 atoms, 60 k-points, 480-point k-mesh for the density of states): 93 s on 16 vCPUs (AMD EPYC).", "Together these used 2.7 vCPU-hours."]}}